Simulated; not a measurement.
{"defect": "interstitial H", "place": "1.6 Å into the amorphous ZrO₂ from interface 3, the second interface of SiO₂ with ZrO₂", "stack": "ZrO₂/SiO₂ on Si(001)", "series": ["interstitial H in a stack of ZrO₂/SiO₂ on Si(001), by its depth at interface 3, the second interface of SiO₂ with ZrO₂"], "model": "The clean cell has 289 atoms and is 10.9 × 10.9 Å in the plane. It repeats 16 Å of Si, 6 Å of amorphous SiO₂, 10 Å of amorphous ZrO₂ and 6 Å of amorphous SiO₂, with no vacuum. The cell is a periodic stack of 16 Å of Si(001), at its own r²SCAN lattice in the plane, and 10 Å of amorphous ZrO₂, of about 5.5 g/cm³, with 6 Å of amorphous SiO₂ between them on each side. The channel's two faces have 24 Si–O and 4 Si–H bonds, and 2 Si–Si between their own atoms. The film has just enough oxygen to close every shell. The learned potentials NEP89 and PET-MAD melted the film and cooled it over about 160 ps, with restraints that kept the faces' chosen bonds, the layers and a small dipole, and kept it from crystallising. It was chosen from several such quenches for a clean gap and a weak field in the channel, in r²SCAN, as HfO₂/SiO₂ on Si(001), whose elements were then changed. r²SCAN made and undid 12 defects in it, to let it settle, and relaxed its atoms and its period. A real interface has many local structures, and this is only one model.", "method": "Plane-wave PAW DFT in our DFT code, with waves that fade out about a cutoff of 510 eV and end at 561, the one k-point (¼, ¼, ¼) and 0.01 eV of Gaussian smearing. The meta-GGA r²SCAN and the screened hybrid HSE06 each relaxed all the atoms, at a fixed lattice. The learned potential PET-MAD, which knows no charge, relaxed 70 starts near this site and proposed 31 forms. Rough neutral single points, and then the relaxed states' orbitals, suggested which charges could be stable with the Fermi level between about -1.6 and 2.7 eV on HSE06's scale below. No charge past ±4 was tried, nor past ±2 in a cell that differs from the clean one only by an O atom or an added H. r²SCAN relaxed the likeliest forms, and some that were built by rule, with the charge +1, 0 or −1. In each charge that it held, it also relaxed any new form among the lowest two that another learned potential found from those forms and 32 or more distortions. That search had two rounds, whose starts and forms are counted together, repeats included. The second had more and other distortions, and handed up to twice as many forms to r²SCAN. HSE06 relaxed the lowest of them and further starts, with the charge +1 or −1. Each charge's lowest state was then solved again, in every functional, with a free spin and a search for lower electronic states. A charge counts only if it stays at the defect. Its periodic images are removed by this study's own solution of Komsa and Pasquarello's model, with a Gaussian charge and a fitted dipole between layers of calculated permittivity, lined up at the far atoms. As a check, HSE06 relaxed each state again in a cell of twice the area, without that search. A layer's band edges are calculated apart, in the same functional on a k-mesh, and lined up by the potential at its inner atoms. They are the bulk material's, and lack a thin layer's confinement, though a monolayer's are those of the lone sheet. A crystal's have r²SCAN's shift from spin–orbit coupling, which nothing else has, and a glass's lie in the tails of its bands. No energy has vibrations or temperature.", "known_errors": "Against 10 measured levels of dangling bonds at Si and SiC under SiO₂, HSE06 was 0.58 eV off on average (28% of the gap). That failed our check, as it did no better between like cases than predicting no change. On Si its +1/0 levels were on average 0.31 eV too low (28%), and its 0/−1 levels 0.13 eV too high (12%). On SiC those of a C adatom over a second-layer C, which may not be the measured centre, were 2.01 eV too high (62%). Against 46 measured levels of main-group defects in bulk crystals, placed in the middle of such stacks' channels, HSE06 gave a value for 43, and was 0.13 eV off on average (7% of the gap). That missed our marks, but beat predicting no change between like cases. Against 24 measured levels of transition metals placed likewise, HSE06 was 0.18 eV off on average (13% of the gap). That passed our check. Against 9 measured levels in insulators, which are less surely assigned, HSE06 gave a value for 7, and was 0.54 eV off on average (8% of the insulator's calculated gap), mostly too low. That missed our marks, but beat predicting no change between like cases. Against 36 measured valence offsets at insulators, HSE06 was 0.73 eV off on average (36% of their size), mostly too low. That missed our marks, but beat predicting no change between like cases. HSE06's isotropic hyperfine couplings were a median of 22% from 9 measured ones. That missed our marks, but beat predicting no change between like cases. This stack's HSE06 barrier for holes from Si into amorphous SiO₂, as a mean over its interfaces, is 0.61 eV (14%) under the median of 4 laboratories' measurements. This stack's HSE06 barrier for electrons from the valence edge of Si into amorphous SiO₂, as a mean over its interfaces, is 0.63 eV (15%) under the median of 2 laboratories' measurements. A 4×4 k-mesh moved r²SCAN's formation energies of seven defects by up to 0.03 eV (about 1%) in a stack on Si that is 12 Å wide, and a Si vacancy's by 0.18 eV (about 5%) in one of 11 Å. The search for forms had one round unless the method says two, and it can miss a lower one, above all in a glass. After one round, a harder search put some charge over 0.1 eV lower in r²SCAN in 18 of 70 random defects, by 0.55 eV on average (19% of those formation energies) and up to 1.3. After two, a third round did so in 8 of 50 others, by 0.47 eV on average (23% of those formation energies) and up to 1.0. A state with fewer than two unpaired electrons had our DFT code's light search for lower electronic states, and its standard one lowered none of 180 such states. In 139 defects, VASP's r²SCAN levels on the same structures differed by 0.02 eV on average (0.8% of the first layer's HSE06 gap).", "notes": ["The defect may have further levels in its own layer's wider gap, since a charge whose orbital lies in the bands of Si can't be kept on it here.", "A level within about 1 eV of an edge of amorphous ZrO₂ may be that of a carrier which the glass traps by itself, beside the defect.", "In charge −1 it lies 2.6 Å into the amorphous ZrO₂ from interface 3, the second interface of SiO₂ with ZrO₂."], "conventions": "Edges, levels and orbitals count from each functional's own valence edge of Si, where that layer comes nearest to the defect. A formation energy has the Fermi level there, and exchanges atoms with H₂ molecules. Atoms keep their numbers in the clean stack. The near atoms' places count from the defect's centre, with z across the layers. Each is at its periodic image nearest that, so a bond may cross the cell's edge. An IAO charge is an atom's charge in our DFT code's intrinsic atomic orbitals. A distortion includes any shift of whole layers against each other, which so small a cell can exaggerate.", "band_edges_eV": {"HSE06": {"Si": {"valence": 0.0, "conduction": 1.13}, "amorphous ZrO₂": {"valence": -3.27, "conduction": 1.79}, "amorphous SiO₂": {"valence": -3.85, "conduction": 3.62}}, "HISS": {"Si": {"valence": 0.0, "conduction": 1.41}, "amorphous ZrO₂": {"valence": -3.69, "conduction": 2.17}, "amorphous SiO₂": {"valence": -4.37, "conduction": 4.17}}, "TASK": {"Si": {"valence": 0.0, "conduction": 1.0}, "amorphous ZrO₂": {"valence": -3.04, "conduction": 1.64}, "amorphous SiO₂": {"valence": -3.62, "conduction": 4.88}}, "r²SCAN": {"Si": {"valence": 0.0, "conduction": 0.76}, "amorphous ZrO₂": {"valence": -2.81, "conduction": 1.19}, "amorphous SiO₂": {"valence": -3.26, "conduction": 3.1}}, "G₀W₀ from HSE06, in the bulk crystal, on HSE06's scale, with no like correction to the defect's levels": {"known_error": "G₀W₀'s edges aren't shown to be better than the hybrids'. It has no vertex terms or vibrations, its gap of Si is 1.41 eV, or 26% over the 1.12 measured at room temperature, and a start from r²SCAN made seven crystals' gaps 6 to 15% narrower.", "Si": {"valence": -0.55, "conduction": 0.86}}}, "lowest held charges as the Fermi level rises through the gap of Si": {"HSE06": ["+1", "−1"], "HISS": ["+1", "−1"], "TASK": ["+1", "−1"], "r²SCAN": ["+1", "−1"]}, "charge_transition_levels": [{"charges": "+1/−1", "eV": {"HSE06": 0.69, "HISS": 0.88, "TASK": 0.35, "r²SCAN": 0.34}, "against Si": {"in the gap": ["HSE06", "HISS", "TASK", "r²SCAN"]}, "in_HSE06": {"both_charges_can_be_the_lowest": true, "mass_weighted_distortion_angstrom_root_u": 8.7, "note": "The two charges differ in their bonds, so the distortion and any relaxation energy include that rebonding, which may have a barrier.", "from the edges of Si, eV": {"over_valence": 0.69, "under_conduction": 0.44}, "from the edges of amorphous ZrO₂, eV": {"over_valence": 3.96, "under_conduction": 1.1}, "from the edges of amorphous SiO₂, eV": {"over_valence": 4.54, "under_conduction": 2.93}, "eV in a cell of twice the area": 0.71}}], "charge_states": [{"charge": "+1", "formation_energy_eV": {"HSE06": -0.01, "HISS": -0.17, "r²SCAN": 0.3}, "in_HSE06": {"net_spin_moment_mu_B": 0, "atoms": [{"atom": "H290", "bonds_angstrom": {"O226": 0.967}, "iao_charge": 0.4}], "new_bonds_angstrom": {"O226–H290": 0.97}, "largest_move_of_a_host_atom_angstrom": {"within 5 Å": 0.4, "beyond": 0.1}, "included_correction_for_periodic_images_eV": -0.12, "near_atoms_angstrom": {"H290": [0.0, 0.0, 0.0], "O226": [-0.93, -0.07, -0.24], "O288": [0.98, 1.12, -1.87], "O145": [0.52, 0.69, 2.32], "O235": [-0.76, -1.87, 1.46], "Zr136": [-0.85, 0.23, -2.37], "Zr278": [-1.73, -0.05, 1.93], "O165": [0.69, -1.6, -2.31], "Zr202": [-1.87, -2.37, -0.44], "O184": [-1.8, 1.94, 1.63], "O159": [1.58, -2.69, 0.58], "O280": [2.84, -0.31, 1.44], "O219": [0.23, 3.21, 0.24], "Si181": [0.59, -2.65, 1.87], "O167": [-2.04, -1.39, -2.23], "Si198": [2.17, 0.69, 2.48], "O191": [-3.13, -1.37, 0.88]}}, "change of HSE06's formation energy in a cell of twice the area, eV": 0.04, "higher_forms_without_the_electronic_search": {"HSE06": [{"eV_higher": 0.03, "net_spin_moment_mu_B": 0, "new_bonds_angstrom": {"O226–H290": 0.98}, "broken_bonds_angstrom": {"Zr202–O226": 3.25}}], "r²SCAN": [{"eV_higher": 0.05, "net_spin_moment_mu_B": 0, "new_bonds_angstrom": {"O226–H290": 0.98}, "broken_bonds_angstrom": {"Zr202–O226": 3.24}}, {"eV_higher": 0.19, "net_spin_moment_mu_B": 0, "new_bonds_angstrom": {"O288–H290": 0.97}}, {"eV_higher": 0.27, "net_spin_moment_mu_B": 0, "new_bonds_angstrom": {"O165–H290": 0.97}}, {"eV_higher": 0.31, "net_spin_moment_mu_B": 0, "new_bonds_angstrom": {"O280–H290": 0.97}}]}}, {"charge": "−1", "formation_energy_eV": {"HSE06": 1.37, "HISS": 1.59, "r²SCAN": 0.98}, "in_HSE06": {"net_spin_moment_mu_B": 0, "atoms": [{"atom": "H290", "bonds_angstrom": {"Zr202": 1.976, "Zr136": 2.131}, "bond_angles_degrees": [96.6], "iao_charge": -0.28}, {"atom": "Zr136", "bonds_angstrom": {"O226": 1.981, "O167": 2.008, "O124": 2.082, "O288": 2.084, "H290": 2.131, "O238": 2.19}, "iao_charge": 1.52, "iao_charge_in_the_clean_stack": 1.61}, {"atom": "O165", "bonds_angstrom": {"Zr148": 2.011, "Zr274": 2.139, "Zr168": 2.183}, "bond_angles_degrees": [114.4, 115.5, 116.4], "iao_charge": -0.78, "iao_charge_in_the_clean_stack": -0.82}], "new_bonds_angstrom": {"Zr136–H290": 2.13, "O165–Zr274": 2.14, "Zr202–H290": 1.98}, "broken_bonds_angstrom": {"Zr136–O165": 3.17}, "largest_move_of_a_host_atom_angstrom": {"within 5 Å": 0.91, "beyond": 0.12}, "localised_orbitals": [{"eV": -2.26, "spin": "both", "filling": 1.0, "share_on_the_near_atoms": 0.88, "largest_shares": {"H290": 0.42, "O226": 0.12, "O165": 0.1}}], "included_correction_for_periodic_images_eV": -0.17, "near_atoms_angstrom": {"O226": [-1.66, 0.1, -0.27], "H290": [-0.05, -1.35, -1.02], "O235": [-0.61, -1.72, 1.36], "Zr136": [-0.91, 0.28, -2.1], "O288": [1.01, 1.02, -1.83], "Zr278": [-1.7, -0.01, 1.81], "O145": [0.57, 0.75, 2.35], "Zr202": [-1.76, -2.2, -0.49], "O219": [0.19, 3.16, 0.24], "O184": [-1.8, 2.04, 1.72], "O280": [2.88, -0.28, 1.44], "Si181": [0.65, -2.57, 1.86], "O159": [1.67, -2.77, 0.62], "Si198": [2.21, 0.73, 2.47], "O167": [-1.94, -1.42, -2.42], "O191": [-3.11, -1.58, 1.05], "O165": [0.97, -2.15, -2.86], "Zr168": [2.27, -0.4, -2.93], "O124": [-2.4, 1.63, -2.65], "Zr148": [1.41, -3.51, -1.45], "O238": [-0.44, 0.8, -4.17], "Zr274": [0.42, -3.0, -4.75]}}, "change of HSE06's formation energy in a cell of twice the area, eV": 0.07, "higher_forms_without_the_electronic_search": {"r²SCAN": [{"eV_higher": 0.68, "net_spin_moment_mu_B": 0, "new_bonds_angstrom": {"O165–Zr274": 2.26, "Zr204–O247": 2.71, "Zr204–H290": 1.83}, "broken_bonds_angstrom": {"Zr136–O165": 2.94, "O137–Zr204": 2.88}}, {"eV_higher": 0.72, "net_spin_moment_mu_B": 0, "new_bonds_angstrom": {"Zr266–H290": 1.95, "Zr278–H290": 1.98}, "broken_bonds_angstrom": {"O145–Zr278": 3.43}}, {"eV_higher": 1.18, "net_spin_moment_mu_B": 0, "new_bonds_angstrom": {"Si181–H290": 1.56, "Zr250–H290": 1.96}}, {"eV_higher": 1.41, "net_spin_moment_mu_B": 0, "new_bonds_angstrom": {"O165–Zr202": 2.67, "O165–H290": 0.97}}]}}], "charges_tried_and_not_held": {"r²SCAN": {"0": "the charge or a change of bonds went elsewhere in the stack"}}, "agreement_of_the_functionals": {"formation_energies_of_one_sign": "1 of 2"}, "run_times": ["r²SCAN relaxation in our DFT code, 23 runs (289 to 290 atoms): 106 to 4,149 s each on 16 vCPUs (AMD EPYC, Intel Xeon).", "search of the defect's forms with the learned potential PET-MAD, 2 runs (290 atoms): 587 to 802 s each on 16 vCPUs (AMD EPYC).", "r²SCAN single point with a search for lower states in our DFT code, 3 runs (289 to 290 atoms): 267 to 556 s each on 16 vCPUs (AMD EPYC, Intel Xeon).", "r²SCAN rough single points on the proposed forms in our DFT code, 8 runs (290 atoms): 145 to 382 s each on 16 vCPUs (AMD EPYC, AMD EPYC 9755, Intel Xeon).", "relaxations with a learned potential, and not DFT, 4 runs (290 atoms): 8 to 16 s each on one shared H100.", "HSE06 relaxation in our DFT code, 4 runs (289 to 290 atoms): 391 to 601 s each on 32 vCPUs (AMD EPYC, AMD EPYC 9755, Intel Xeon).", "HSE06 single point with a search for lower states in our DFT code, 3 runs (289 to 290 atoms): 1,065 to 1,414 s each on 32 vCPUs (AMD EPYC).", "HISS single point with a search for lower states in our DFT code, 2 runs (290 atoms): 81 to 88 s each on one H100.", "HISS single point with a search for lower states in our DFT code (289 atoms): 1,199 s on 32 vCPUs (AMD EPYC).", "TASK single point with a search for lower states in our DFT code, 2 runs (290 atoms): 18 s each on one H100.", "TASK single point with a search for lower states in our DFT code (289 atoms): 371 s on 16 vCPUs (AMD EPYC).", "r²SCAN relaxation in our DFT code (289 atoms): 30 s on one H100.", "HSE06 relaxation in our DFT code, 3 runs (578 to 579 atoms): 58 to 64 s each on one H100."]}